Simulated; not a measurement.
{"formula": "La2MnPt4Ga3", "space_group": "P-4m2", "property": "Bader charges", "method": {"name": "r²SCAN, with Bader's analysis of the density", "program": "our DFT code", "known_error": "In our tests on over 100 crystals, our DFT code's and VASP's mean charges of an element differed by 0.01 e in the median, and by about 0.3 e at most, in perchlorates, where our DFT code's match a calculation with all the electrons."}, "notes": ["Sites are numbered by element in the order of the structure's list, and are given only where an element's atoms differ by 0.05 e or more.", "A Bader charge is not an oxidation state: in a salt it's usually smaller, and in an alloy it also counts how the atoms share the space.", "Our own script averages the atoms' charges, and gives any maximum of the density on a bond between two like atoms of a non-metal or metalloid to those atoms.", "Electrons between the atoms, as in an electride, count as an atom's unless the density has a maximum there.", "The values leave out spin–orbit coupling.", "The remaining notes are on the crystal's structure and ground state.", "r²SCAN can give a metal moments that are too large, or that the real one lacks, and can choose the wrong order."], "structure": {"cell": {"a": 4.227, "c": 10.912}, "sites": [["La", "2g", 0, 0.5, 0.2503], ["Mn", "1a", 0, 0, 0], ["Pt", "1c", 0.5, 0.5, 0.5], ["Pt", "1d", 0, 0, 0.5], ["Pt", "2g", 0, 0.5, 0.8607], ["Ga", "1b", 0.5, 0.5, 0], ["Ga", "2g", 0, 0.5, 0.6289]], "relaxed_in": "r²SCAN", "starting_structure": "a calculated one from the Alexandria database"}, "values": {"mean_charges_e": {"La": 1.65, "Mn": 0.76, "Pt": -1.29, "Ga": 0.38}, "charges_of_unlike_sites_e": {"Pt1": -0.96, "Pt2": -0.97, "Pt3": -1.63, "Ga1": 0.3, "Ga2": 0.41}, "mean_basin_volumes_Å3": {"La": 21.1, "Mn": 13.0, "Pt": 24.2, "Ga": 14.3}}, "ground_state": {"method": "r²SCAN", "program": "our DFT code", "energy_above_hull_meV_per_atom": 25, "magnetic_order": "antiferromagnetic"}, "run_times": {"this_property": ["Our DFT code, r²SCAN single point with Bader charges (20 atoms, 243 k-points, spin-polarised): 89 s on 16 vCPUs (AMD EPYC)."]}}